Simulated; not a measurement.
{"material": "amorphous SiO₂/largely crystalline HfO₂ with an oxide layer of 75% Mg and 25% Y", "family": "dipole layers between amorphous silica and largely crystalline hafnia", "design": {"dopant": "Mg", "codopant": "Y", "share": 25}, "added_cations_1e14_per_cm2": {"Mg": 5.44, "Y": 1.81}, "method": "Learned potentials made this structure. NEP89 quenched the two films, and PET-MAD relaxed them, and then, with every mass set to 25 u, melted the middle of the stack at 5000 K, held it at 3200 K for 4.5 ps, cooled it to 1400 K in 9 ps and then to 100 K, and relaxed it. r²SCAN at 500 eV (PAW, Γ point, dipole correction) then relaxed it for up to 12 steps, towards 0.12 eV/Å. Atoms tagged 0 stayed where the potentials put them, and those tagged 2 moved as one body. The undoped stacks' and crystalline oxides' values were calculated beforehand in the DFT code, with the same PAW files. A threshold shift is the vacuum step of a blank, which is the same stack with a layer of HfO₂, less this stack's.", "check_against_measurements": "This method missed its check: for six elements, differences between mean shifts were 0.32 V off, where 0.25 was allowed and predicting no change gives 0.44. That supports a large change's direction, and not its size. The other quantities are unchecked. Measured with Y alone, in other stacks: −0.14 V for 0.1 nm of its oxide, and −0.22 V for 0.7 nm (Zheng et al., IEEE Transactions on Electron Devices, 2022).", "limits": "There is no silicon channel, gate metal or fixed charge, and the layer was put at the interface by hand. The potentials have no explicit long-range electrostatics. PET-MAD's energies favour large dipoles more than r²SCAN's do, so it probably exaggerates differences between layers. The slab's free faces can set its gap. The melt's height is fixed by an assumed volume for each oxide, which the added thickness mostly repeats.", "note": "This is one small glass. Its step scatters from glass to glass by 0.6 to 1.2 V, depending on the layer, so only the mean of many is a prediction. A state's shares are as the DFT code divides it among the atoms, and another division would give other shares.", "zero_of_the_shifts": "The blank only adds HfO₂ to HfO₂, which should shift nothing, yet its vacuum step lies 0.26 ± 0.05 V from that of the stack with no layer, for an unknown cause. So the zero of these shifts is unsure by about that much, and those from the blank were mostly more negative than the measured ones.", "threshold_shift_of_all_cells_V": {"mean": -0.3, "standard_error": 0.068, "cells": 128, "mean_from_the_stack_with_no_layer": -0.035}, "r2SCAN": {"vacuum_step_hafnia_less_silica_eV": -1.81, "slab_gap_eV": 3.551, "highest_filled_state_shares": {"O": 0.94, "Si": 0.04, "Hf": 0.0, "Y": 0.0, "Mg": 0.01}, "lowest_empty_state_shares": {"O": 0.39, "Si": 0.0, "Hf": 0.61, "Y": 0.0, "Mg": 0.0}, "threshold_shift_V": 0.639, "largest_force_left_eV_per_angstrom": 0.098, "dopants": {"Mg": {"effective_coordination_number": 4.61, "oxygen_bond_angstrom": 2.05, "share_of_its_oxygens_on_Si": 0.4, "share_of_its_oxygens_on_Hf": 0.68}, "Y": {"effective_coordination_number": 4.9, "oxygen_bond_angstrom": 2.276, "share_of_its_oxygens_on_Si": 0.5, "share_of_its_oxygens_on_Hf": 0.7}}, "Si_O_Si_bridges": 41, "oxygens_on_one_Si": 14, "O_O_bonds": 0}, "structure_from_the_learned_potentials": {"cell_angstrom": [10.5, 10.5, 28.0], "elements": "O O O O O Si Si O O O O O O O Si O O Si O O O Si Si Si Si O O Si O O O Si O Si O O O O O O O Si O O O Si O Si O O Si Si O O Si O Si O O Si Si O O O Si O Si O O Si O Si Hf Hf Hf Hf Hf O O O O Hf O O Hf O Hf Hf Hf O O O O Hf O Hf O O O O O O O O O O O O O O O Hf Hf O Hf O Hf O O O Hf O Hf O O O O Hf O Hf O Hf Hf Hf O O O O O O O O O Hf Y O O Mg Mg Mg O Mg O Y O O O Mg Mg O O", "tags": "11101111001111100001111010001011000001101101100001000001001011000110000121212121212221212211122211122221221121121221221211112211111121221221221111111111111111111", "positions_angstrom": [[3.765, 8.878, 12.66], [2.414, 8.088, 10.537], [2.499, 4.618, 9.754], [6.349, 4.383, 5.598], [6.813, 8.894, 9.219], [2.31, 8.504, 12.114], [3.783, 4.094, 10.66], [7.543, 4.344, 11.046], [3.03, 7.819, 5.95], [0.044, 4.913, 8.328], [10.358, 0.194, 9.94], [10.451, 3.86, 13.295], [8.92, 8.638, 12.146], [7.733, 3.117, 15.395], [4.919, 9.733, 13.443], [4.617, 9.996, 6.118], [5.6, 1.878, 5.604], [1.66, 4.864, 8.384], [2.139, 3.711, 7.352], [5.077, 5.171, 10.672], [9.96, 6.193, 11.559], [7.874, 2.809, 10.431], [2.489, 9.103, 9.252], [7.954, 4.515, 5.862], [6.602, 5.641, 10.394], [3.749, 8.804, 8.299], [10.024, 2.492, 7.284], [2.183, 3.877, 5.731], [6.848, 2.794, 9.231], [4.959, 3.397, 7.677], [4.845, 0.769, 13.066], [0.645, 2.364, 13.327], [3.728, 3.622, 5.301], [8.817, 10.15, 5.998], [9.662, 0.844, 5.266], [1.021, 2.878, 5.136], [1.15, 9.013, 8.297], [3.366, 3.818, 12.135], [6.539, 6.204, 8.881], [2.187, 6.271, 7.789], [10.175, 1.139, 13.871], [5.417, 10.378, 16.243], [5.723, 0.973, 8.077], [9.524, 8.276, 9.679], [2.422, 0.098, 9.982], [6.803, 7.678, 8.149], [1.872, 5.429, 5.323], [10.202, 9.527, 8.78], [5.679, 7.827, 6.98], [6.34, 8.992, 13.002], [5.149, 3.364, 6.05], [10.038, 2.383, 5.656], [9.385, 9.998, 7.499], [8.171, 4.303, 7.477], [5.798, 0.552, 6.494], [4.341, 2.644, 10.008], [9.48, 3.697, 8.226], [8.848, 3.365, 5.116], [1.049, 1.877, 11.742], [4.233, 8.568, 6.785], [9.109, 7.415, 11.037], [9.309, 3.083, 9.711], [7.244, 10.468, 6.115], [8.555, 5.945, 5.345], [9.135, 7.288, 6.065], [2.023, 2.441, 14.236], [5.378, 2.381, 8.81], [8.223, 7.359, 7.424], [0.26, 7.228, 6.242], [1.817, 6.752, 6.278], [8.934, 8.699, 5.263], [1.135, 0.497, 10.942], [0.935, 1.352, 22.448], [4.911, 5.053, 18.708], [3.529, 3.103, 21.363], [9.973, 8.4, 18.771], [8.778, 6.603, 21.34], [7.451, 5.556, 13.62], [2.413, 4.851, 21.068], [1.52, 4.443, 17.917], [7.658, 4.854, 21.055], [0.024, 9.199, 13.98], [4.9, 3.107, 22.837], [7.342, 10.097, 22.873], [6.194, 1.351, 22.459], [8.966, 10.221, 19.235], [3.53, 6.604, 21.36], [7.989, 3.041, 17.394], [8.776, 10.102, 21.339], [2.087, 3.1, 22.884], [7.48, 6.887, 11.087], [4.77, 3.652, 14.781], [6.708, 1.825, 18.368], [6.195, 4.852, 22.457], [10.144, 3.102, 22.815], [0.939, 4.85, 22.45], [1.796, 5.563, 15.492], [3.159, 8.306, 17.22], [0.71, 6.9, 18.218], [4.94, 1.359, 20.878], [4.94, 8.353, 20.876], [7.343, 6.603, 22.871], [2.085, 6.603, 22.877], [3.654, 10.21, 19.229], [7.659, 8.352, 21.052], [10.187, 1.356, 20.858], [4.072, 3.107, 19.11], [8.999, 4.945, 17.273], [10.187, 8.356, 20.86], [1.48, 7.625, 13.147], [6.807, 0.532, 15.856], [6.196, 8.35, 22.455], [7.633, 6.563, 17.54], [7.343, 3.104, 22.873], [0.939, 8.354, 22.448], [6.86, 6.798, 15.693], [3.528, 10.106, 21.359], [4.899, 10.106, 22.831], [8.522, 8.383, 17.406], [2.084, 10.103, 22.881], [2.315, 10.141, 17.032], [8.934, 6.585, 19.28], [4.834, 1.295, 18.769], [6.497, 4.54, 17.327], [10.146, 6.604, 22.814], [4.899, 6.604, 22.836], [9.393, 3.075, 19.064], [6.424, 4.61, 15.116], [3.946, 5.115, 16.995], [2.408, 6.422, 17.195], [3.535, 6.48, 19.202], [10.374, 5.006, 18.729], [8.776, 3.103, 21.34], [10.436, 1.218, 18.604], [2.411, 1.355, 21.065], [10.187, 4.851, 20.862], [0.868, 9.825, 18.416], [2.414, 8.356, 21.067], [4.937, 4.857, 20.877], [1.554, 1.592, 17.477], [10.143, 10.108, 22.813], [7.658, 1.352, 21.062], [5.775, 9.697, 17.711], [7.817, 7.661, 14.074], [2.609, 3.494, 16.105], [9.738, 7.235, 14.347], [1.239, 9.834, 12.15], [3.932, 2.492, 13.358], [8.908, 4.818, 12.484], [0.754, 5.896, 13.833], [7.778, 1.499, 11.326], [7.712, 10.315, 17.615], [6.059, 6.773, 18.667], [7.284, 9.842, 11.121], [8.665, 9.507, 14.628], [4.758, 9.468, 15.071], [4.145, 0.886, 16.739], [8.508, 1.049, 14.978], [4.631, 8.34, 18.768], [1.213, 9.626, 15.49], [9.148, 1.306, 17.053]]}, "structure_after_r2SCAN": {"cell_angstrom": [10.5, 10.5, 28.0], "elements": "O O O O O Si Si O O O O O O O Si O O Si O O O Si Si Si Si O O Si O O O Si O Si O O O O O O O Si O O O Si O Si O O Si Si O O Si O Si O O Si Si O O O Si O Si O O Si O Si Hf Hf Hf Hf Hf O O O O Hf O O Hf O Hf Hf Hf O O O O Hf O Hf O O O O O O O O O O O O O O O Hf Hf O Hf O Hf O O O Hf O Hf O O O O Hf O Hf O Hf Hf Hf O O O O O O O O O Hf Y O O Mg Mg Mg O Mg O Y O O O Mg Mg O O", "tags": "11101111001111100001111010001011000001101101100001000001001011000110000121212121212221212211122211122221221121121221221211112211111121221221221111111111111111111", "positions_angstrom": [[3.689, 8.885, 12.595], [2.354, 8.149, 10.504], [2.492, 4.634, 9.745], [6.349, 4.383, 5.598], [6.842, 8.922, 9.178], [2.219, 8.613, 12.055], [3.778, 4.141, 10.643], [7.521, 4.398, 10.996], [3.03, 7.819, 5.95], [0.044, 4.913, 8.328], [10.322, 0.229, 9.897], [10.314, 3.893, 13.178], [8.88, 8.758, 12.018], [7.546, 3.423, 15.08], [4.853, 9.822, 13.221], [4.617, 9.996, 6.118], [5.6, 1.878, 5.604], [1.66, 4.864, 8.384], [2.139, 3.711, 7.352], [5.062, 5.221, 10.659], [9.893, 6.257, 11.661], [7.885, 2.861, 10.452], [2.482, 9.146, 9.219], [7.954, 4.515, 5.862], [6.581, 5.689, 10.382], [3.749, 8.804, 8.299], [10.024, 2.492, 7.284], [2.183, 3.877, 5.731], [6.858, 2.714, 9.265], [4.959, 3.397, 7.677], [4.74, 0.835, 12.776], [0.57, 2.439, 13.153], [3.728, 3.622, 5.301], [8.817, 10.15, 5.998], [9.662, 0.844, 5.266], [1.021, 2.878, 5.136], [1.15, 9.013, 8.297], [3.331, 3.924, 12.116], [6.518, 6.215, 8.863], [2.187, 6.271, 7.789], [10.095, 1.189, 13.623], [5.334, 10.638, 15.953], [5.723, 0.973, 8.077], [9.577, 8.242, 9.642], [2.414, 0.171, 9.887], [6.803, 7.678, 8.149], [1.872, 5.429, 5.323], [10.202, 9.527, 8.78], [5.679, 7.827, 6.98], [6.263, 9.108, 12.745], [5.149, 3.364, 6.05], [10.038, 2.383, 5.656], [9.385, 9.998, 7.499], [8.171, 4.303, 7.477], [5.798, 0.552, 6.494], [4.348, 2.684, 10.015], [9.48, 3.697, 8.226], [8.848, 3.365, 5.116], [1.036, 2.008, 11.572], [4.233, 8.568, 6.785], [9.088, 7.465, 11.007], [9.306, 3.099, 9.712], [7.244, 10.468, 6.115], [8.555, 5.945, 5.345], [9.135, 7.288, 6.065], [1.922, 2.484, 14.083], [5.375, 2.384, 8.814], [8.223, 7.359, 7.424], [0.26, 7.228, 6.242], [1.817, 6.752, 6.278], [8.934, 8.699, 5.263], [1.129, 0.598, 10.832], [0.858, 1.648, 22.085], [4.814, 5.354, 18.363], [3.453, 3.399, 21.0], [9.898, 8.684, 18.405], [8.701, 6.898, 20.977], [7.194, 5.729, 13.454], [2.336, 5.147, 20.704], [1.517, 4.777, 17.632], [7.582, 5.149, 20.692], [-0.126, 9.378, 13.831], [4.824, 3.403, 22.474], [7.266, 10.393, 22.51], [6.118, 1.647, 22.096], [8.874, 10.504, 18.874], [3.454, 6.9, 20.997], [7.932, 3.313, 17.04], [8.699, 10.398, 20.976], [2.01, 3.396, 22.521], [7.48, 6.93, 11.038], [4.596, 3.678, 14.659], [6.637, 2.121, 18.029], [6.118, 5.148, 22.094], [10.068, 3.398, 22.452], [0.862, 5.146, 22.087], [1.718, 5.742, 15.161], [3.105, 8.579, 16.898], [0.612, 7.194, 17.784], [4.863, 1.655, 20.515], [4.864, 8.649, 20.513], [7.267, 6.899, 22.508], [2.009, 6.899, 22.514], [3.56, 10.506, 18.871], [7.582, 8.648, 20.689], [10.11, 1.652, 20.495], [3.986, 3.4, 18.725], [8.942, 5.217, 16.913], [10.111, 8.652, 20.497], [1.314, 7.802, 13.068], [6.685, 0.838, 15.526], [6.12, 8.646, 22.092], [7.554, 6.818, 17.243], [7.266, 3.4, 22.51], [0.862, 8.65, 22.084], [6.646, 7.056, 15.474], [3.451, 10.402, 20.996], [4.822, 10.402, 22.468], [8.414, 8.646, 17.08], [2.008, 10.399, 22.518], [2.239, 10.4, 16.797], [8.885, 6.867, 18.931], [4.774, 1.594, 18.417], [6.439, 4.801, 17.098], [10.069, 6.9, 22.451], [4.822, 6.9, 22.473], [9.334, 3.367, 18.711], [6.126, 4.85, 14.949], [3.963, 5.463, 16.578], [2.335, 6.694, 16.798], [3.444, 6.771, 18.847], [10.316, 5.306, 18.363], [8.7, 3.399, 20.977], [10.341, 1.503, 18.268], [2.335, 1.651, 20.702], [10.111, 5.147, 20.499], [0.798, 10.123, 18.179], [2.338, 8.652, 20.704], [4.861, 5.153, 20.514], [1.481, 1.884, 17.197], [10.066, 10.404, 22.45], [7.582, 1.648, 20.699], [5.717, 10.011, 17.433], [7.672, 7.828, 13.891], [2.546, 3.708, 15.846], [9.557, 7.39, 14.256], [1.236, 9.99, 12.072], [3.817, 2.496, 13.233], [8.732, 4.889, 12.534], [0.571, 6.058, 13.568], [7.818, 1.622, 11.444], [7.652, 10.585, 17.246], [5.996, 7.045, 18.387], [7.286, 10.005, 10.992], [8.491, 9.702, 14.418], [4.749, 9.622, 14.848], [4.049, 1.132, 16.406], [8.359, 1.264, 14.608], [4.556, 8.61, 18.422], [1.05, 9.8, 15.347], [9.072, 1.586, 16.688]]}, "run_times": ["melt and quench of 2 cells with the learned potential PET-MAD, 64 runs (161 atoms): 2,203 to 5,291 s each on 4 vCPUs (AMD EPYC, Intel Xeon).", "r²SCAN relaxation, 128 runs (161 atoms): 107 to 1,640 s each on 16 vCPUs (AMD EPYC, Intel Xeon).", "HSE06 single point, 4 runs (161 atoms): 355 to 599 s each on 16 vCPUs (AMD EPYC)."]}